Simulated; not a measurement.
{"formula": "TiVCAs", "space_group": "P-6m2", "property": "plasma frequency and Fermi velocity", "method": {"name": "r²SCAN", "program": "The DFT code and BoltzTraP2 26.3.1", "known_error": "In our tests on 28 metals, its plasma frequencies missed the measured ones by 13% in the median and were mostly too high, most of all in the magnets Fe and FeSn, at 1.7 and 2.6 times the measured."}, "notes": ["BoltzTraP2 interpolated the bands from 425 irreducible k-points. The sums over the Fermi surface are at 300 K, without spin–orbit coupling. The plasma frequency is Drude's, unscreened. All electrons are taken to have one mean free path λ, which isn't calculated. Correlations that make electrons heavier are left out."], "values": {"plasma_frequency_eV": 2.49, "rms_fermi_velocity_1e5_m_per_s": 3.08, "resistivity_times_mean_free_path_1e-16_ohm_m2": 26.3, "lowest_plasma_frequency_eV": 2.4, "highest_plasma_frequency_eV": 2.66, "resistivity_times_mean_free_path_along_best_axis_1e-16_ohm_m2": 23.1, "resistivity_times_mean_free_path_along_worst_axis_1e-16_ohm_m2": 28.4}, "structure": {"cell": {"a": 3.158, "c": 11.546}, "sites": [["Ti", "2g", 0, 0, 0.3384], ["V", "2h", "1/3", "2/3", 0.1514], ["C", "2i", "2/3", "1/3", 0.2415], ["As", "1a", 0, 0, 0], ["As", "1d", "1/3", "2/3", 0.5]], "relaxed_in": "r²SCAN", "starting_structure": "a calculated one from the Open Quantum Materials Database"}, "ground_state": {"method": "r²SCAN", "program": "dft", "energy_above_hull_meV_per_atom": 7, "magnetic_order": "none"}, "notes_on_the_results": {"notes": ["The plasma frequency is 2.40 eV in the ab plane and 2.66 along c, with a root mean square of 2.49. On their own k-mesh, these sums have 0.31 states per eV and atom at the Fermi level.", "The resistivity times λ is 28.4 × 10⁻¹⁶ Ω m² in the ab plane and 23.1 along c, with a harmonic mean of 26.3."]}, "run_times": {"this_property": ["r²SCAN single point with band energies, 2 runs (8 atoms, 588 k-points): 27 s (bands at 81 k-points) and 39 s (bands at 192 k-points) on 4 vCPUs (Intel Xeon).", "r²SCAN single point with band energies, 3 runs (8 atoms, 588 k-points): from 11 s to 14 s (both of those: bands at 320 k-points) on 16 vCPUs (Intel Xeon), summing to 38 s.", "BoltzTraP2, band interpolation and Boltzmann transport, 3 runs (8 atoms, 9 bands): from 3 s (81 irreducible k-points) to 6 s (425 irreducible k-points) on 4 vCPUs (AMD EPYC), summing to 13 s.", "Together these used 15 vCPU-minutes."]}}